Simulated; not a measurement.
{"formula": "C4H20MnN4O18V6", "space_group": "P-1", "property": "magnetic ground state among collinear orders", "method": {"name": "r²SCAN+U+rVV10 (U = 1.7 eV on Mn and 1 eV on V)", "program": "dft", "known_error": "On oxides and halides with a U in our tests, it told rightly whether a magnet has a net moment or is an antiferromagnet in 158 of 184, missed measured ordered moments by 0.3 μB on average, and gave an order to 10 of 11 that really have none. Its competing phases and elements may have used one too. Put on one zero, their energies agreed within 0.13 meV per atom in nine of ten, but about one magnetic run in fifty ended in another state."}, "notes": ["The moments are spins alone, and a site's is that within a sphere whose radius is about 0.4 of its atom's shortest bond.", "A label such as V1 counts that element's sites, in the structure's order.", "In our tests on oxides, the gap in r²SCAN with a U missed measured ones by 0.5 eV on average, and was about as often too wide as too narrow."], "caution": "Some of these results are doubtful; see the notes after them.", "values": {"magnetic_order": "ferromagnetic", "kind_of_order_is_decided_in_this_method": false, "net_moment_μB_per_formula_unit": 5.0, "magnetisation_T": 0.11, "site_moments_μB": {"Mn": 4.14, "V1": 0.05, "V2": 0.04, "V3": 0.05}}, "structure": {"cell": {"a": 8.007, "b": 8.363, "c": 8.714, "alpha": 77.78, "beta": 63.49, "gamma": 83.6}, "sites": [["N", "2i", 0.28, 0.6671, 0.2088], ["N", "2i", 0.3181, 0.3639, 0.8226], ["H", "2i", 0.1595, 0.7164, 0.2015], ["H", "2i", 0.2346, 0.2843, 0.9362], ["H", "2i", 0.245, 0.5737, 0.3166], ["H", "2i", 0.234, 0.4128, 0.7629], ["H", "2i", 0.2878, 0.8765, 0.3016], ["H", "2i", 0.3558, 0.6175, 0.0972], ["H", "2i", 0.3598, 0.4588, 0.8557], ["H", "2i", 0.4261, 0.1758, 0.6787], ["H", "2i", 0.4492, 0.6393, 0.4174], ["H", "2i", 0.4596, 0.8664, 0.0875], ["Mn", "1a", 0, 0, 0], ["V", "2i", 0.0241, 0.7133, 0.7443], ["V", "2i", 0.1737, 0.2285, 0.5345], ["V", "2i", 0.4151, 0.7915, 0.7554], ["C", "2i", 0.3872, 0.7958, 0.2185], ["C", "2i", 0.4799, 0.276, 0.7042], ["O", "2i", 0.014, 0.2164, 0.4469], ["O", "2i", 0.0544, 0.4686, 0.1608], ["O", "2i", 0.0719, 0.1603, 0.7496], ["O", "2i", 0.0828, 0.1641, 0.1078], ["O", "2i", 0.2308, 0.4187, 0.5027], ["O", "2i", 0.2695, 0.7149, 0.683], ["O", "2i", 0.2856, 0.9163, 0.8908], ["O", "2i", 0.381, 0.1121, 0.4242], ["O", "2i", 0.4798, 0.6331, 0.8668]], "relaxed_in": "r²SCAN+U+rVV10 (U = 1.7 eV on Mn and 1 eV on V)", "starting_structure": "a measured one from the Crystallography Open Database"}, "ground_state": {"method": "r²SCAN+U+rVV10", "program": "dft", "energy_above_hull_meV_per_atom": 110}, "notes_on_the_results": {"notes": ["The magnetic order is undecided, since the lowest states are too close to rank with confidence. One of them has opposed spins and no net moment, and the values are for another. The spins lie 8.0 Å or more apart and hardly couple, so they would be paramagnetic at all but the lowest temperatures.", "This is the lowest state found from eight collinear starts. With the full k-points, and relaxed only where that promised a gain, the best other state, in which the share of Mn–Mn pairs that are opposed is none at 8.01 Å, all at 8.36 Å and none at 8.71 Å, lies within 0.1 meV per Mn of it."]}}